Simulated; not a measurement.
{"material": "amorphous Ga₀.₉Si₀.₁O₁.₅₅ on monolayer MoS₂", "family": "amorphous insulators on monolayer channels", "design": {"channel": "MoS2", "host": "Ga", "guest": "Si", "share": 0.1, "nitrogen": 0}, "what": "one periodic stack of amorphous Ga₀.₉Si₀.₁O₁.₅₅ and monolayer MoS₂, with two interfaces", "formula": "Ga48Mo12H8O86S24Si5", "method": "A stack is periodic, with one perfect trigonal prismatic sheet of 12 formula units between the two faces of a film of the insulator. The film was melted and quenched alone by the learned potential PET-MAD, with every mass set to 25 u, and four hydrogens on each face, which extra anions balance (two H₂O in an oxide). Restraints kept it within 21 Å, the anions apart, and each hydrogen on an anion near its face. That potential, with D3's dispersion, laid the sheet on the film and set the stack's height. Then r²SCAN+rVV10 relaxed its atoms for up to about eight steps at Γ, and r²SCAN at one other k-point lined up the sheet and the film's middle by the potentials at their atoms. The insulator's edges are medians over 6 cells of the glass alone, which PET-MAD quenched and r²SCAN relaxed. They are from PBE0 with 1/ε∞ of exact exchange, in one snapshot of PET-MAD's zero-point and 300 K vibrations. The sheet is cut from the 2H crystal, as r²SCAN+rVV10 relaxes that. Its edges are the free sheet's in HSE06, each moved as spin–orbit coupling moves r²SCAN's. The code is our DFT code, but for the crystal, the spin–orbit shifts and the glass's ε∞, which are VASP's.", "check_against_measurements": {"summary": "This method failed its check, against 20 barriers for holes by photoemission on MoS₂ and WS₂ of one or more layers. A change of insulator was 1.31 eV off (root mean square), where 0.5 was allowed and predicting no change gives 1.28. The values were 1.0 eV off, and the worst, one each of TiO₂ and ZnO, 2.5 eV. Three changes of channel on silica were 0.95 eV off, against 0.57. Six conduction edges by internal photoemission were from 0.4 eV too low to 1.4 eV too high. These figures are from before hydrogen was tethered to the anions in the melt. The channel's gap, which the barrier for electrons subtracts, is unchecked, as are the density, the permittivity and the bonds.", "properties": {}}, "caveats": ["The barriers rest on the dipoles of the film's faces, which the potential and the assumed amount of hydrogen set, and the standard errors leave that out. The potential feels no long-range field, and nothing keeps a film unpolarised. So a stack's barriers are for the film's middle, between faces whose own can differ by 2 eV. An insulator that is grown on a sheet may meet it quite differently, and its screening of the sheet's gap isn't included.", "A stack has a gap if r²SCAN gives it over 0.3 eV at its one k-point. The others are averaged in, and the mean is unsound if they are the majority.", "By our own rule, a cell is partly crystallised if its cations' strongest Bragg peak is over half a perfect crystal's. Glassy ones have 0.15 to 0.4 of it, and some lie between.", "The hybrid's gaps of these glasses can miss those of real films by about 2 eV either way. Silica's is 9.9 eV against a measured 8.9 (Afanas'ev and Stesmans, 2000).", "The quick quench leaves defects in some films, such as molecules of water, or silicon with under four anions."], "this_stack": {"electron_barrier_ev": -0.249, "hole_barrier_ev": 3.325, "r2scan_gap_at_one_k_point_ev": 1.442}, "mean_of_all_stacks": {"electron_barrier_ev": 0.382, "hole_barrier_ev": 2.694, "percent_with_a_gap": 100.0}, "partly_crystallised": false, "strongest_bragg_peak_of_the_cations": 0.317, "closest_pair_across_without_hydrogen": {"atoms": "S–O", "angstrom": 3.07}, "hydrogens_on_no_anion": 0, "oxygens_with_two_or_more_hydrogens": 0, "silicons_with_under_four_anions": 0, "quench_ps": 15.0, "structure_from_learned_potential": {"lattice_angstrom": [[11.0, 0.0, 0.0], [-5.5, 9.526, 0.0], [0.0, 0.0, 27.035]], "sites_fractional": [["Mo", 0.1474, 0.6725, 0.0593], ["S", 0.8125, 0.3385, 0.0032], ["S", 0.8124, 0.3391, 0.1175], ["Mo", 0.3132, 0.0049, 0.059], ["S", 0.9803, 0.6725, 0.002], ["S", 0.9811, 0.6732, 0.1169], ["Mo", 0.1465, 0.1718, 0.0597], ["S", 0.8139, 0.8402, 0.0023], ["S", 0.8141, 0.8385, 0.1173], ["Mo", 0.314, 0.5053, 0.0595], ["S", 0.9778, 0.1707, 0.0034], ["S", 0.9801, 0.1717, 0.1179], ["Mo", 0.48, 0.8384, 0.0595], ["S", 0.1457, 0.5036, 0.0022], ["S", 0.1478, 0.5063, 0.1171], ["Mo", 0.4797, 0.3387, 0.0596], ["S", 0.1466, 0.0062, 0.0017], ["S", 0.1475, 0.0054, 0.1168], ["Mo", 0.6471, 0.6735, 0.0595], ["S", 0.3129, 0.3384, 0.0019], ["S", 0.3139, 0.3394, 0.1172], ["Mo", 0.8127, 0.0046, 0.0605], ["S", 0.4802, 0.6721, 0.0019], ["S", 0.4801, 0.6723, 0.1169], ["Mo", 0.6456, 0.1711, 0.0601], ["S", 0.3138, 0.8386, 0.0015], ["S", 0.3137, 0.8394, 0.1167], ["Mo", 0.8136, 0.5063, 0.0596], ["S", 0.4806, 0.1724, 0.0019], ["S", 0.4783, 0.1711, 0.1171], ["Mo", 0.9803, 0.8393, 0.0595], ["S", 0.6465, 0.5064, 0.0022], ["S", 0.6474, 0.5076, 0.1163], ["Mo", 0.9793, 0.3378, 0.0603], ["S", 0.6475, 0.0057, 0.0025], ["S", 0.6454, 0.0045, 0.1176], ["Ga", 0.4558, 0.7052, 0.5077], ["O", 0.7757, 0.4855, 0.9053], ["Ga", 0.9075, 0.8607, 0.8098], ["O", 0.8901, 0.5141, 0.709], ["O", 0.7783, 0.5263, 0.275], ["Ga", 0.6545, 0.8691, 0.4115], ["O", 0.3095, 0.8191, 0.599], ["O", 0.8067, 0.6502, 0.7981], ["Ga", 0.6193, 0.6268, 0.776], ["Ga", 0.4958, 0.3417, 0.4384], ["Ga", 0.4702, 0.5403, 0.5837], ["Ga", 0.6959, 0.0429, 0.5018], ["Ga", 0.7687, 0.856, 0.5727], ["O", 0.6164, 0.3016, 0.6333], ["O", 0.4682, 0.5524, 0.6514], ["O", 0.5246, 0.531, 0.3046], ["O", 0.4392, 0.5928, 0.7579], ["Si", 0.1285, 0.3838, 0.7532], ["Ga", 0.7405, 0.5953, 0.8679], ["O", 0.6124, 0.8626, 0.4764], ["Ga", 0.3378, 0.2365, 0.5462], ["O", 0.0836, 0.6298, 0.8852], ["O", 0.531, 0.418, 0.7466], ["O", 0.3688, 0.3655, 0.3955], ["O", 0.0906, 0.5142, 0.6314], ["Ga", 0.5683, 0.7315, 0.6738], ["O", 0.9272, 0.463, 0.4582], ["O", 0.7271, 0.8624, 0.6381], ["O", 0.8543, 0.5364, 0.3814], ["O", 0.4239, 0.764, 0.6896], ["O", 0.9705, 0.8802, 0.7374], ["O", 0.1677, 0.8841, 0.5165], ["O", 0.6795, 0.2256, 0.7396], ["O", 0.8809, 0.433, 0.8138], ["O", 0.1619, 0.1924, 0.574], ["Ga", 0.1597, 0.1542, 0.6436], ["O", 0.5933, 0.9728, 0.3744], ["O", 0.1417, 0.732, 0.4155], ["Si", 0.9661, 0.4243, 0.5126], ["O", 0.8802, 0.2853, 0.3693], ["Ga", 0.1597, 0.86, 0.3697], ["Ga", 0.3709, 0.7136, 0.7584], ["Ga", 0.3528, 0.3757, 0.3273], ["Si", 0.0098, 0.8669, 0.5119], ["O", 0.1728, 0.5051, 0.3922], ["O", 0.496, 0.1745, 0.8139], ["Ga", 0.4172, 0.1301, 0.3502], ["O", 0.1002, 0.2211, 0.9105], ["O", 0.2083, 0.3316, 0.717], ["O", 0.3642, 0.8214, 0.502], ["O", 0.2924, 0.6938, 0.8259], ["O", 0.9594, 0.2976, 0.7358], ["O", 0.225, 0.0471, 0.3873], ["Ga", 0.8771, 0.1609, 0.6856], ["Ga", 0.8445, 0.8966, 0.6964], ["O", 0.7138, 0.8107, 0.302], ["Ga", 0.2074, 0.6229, 0.5845], ["O", 0.5898, 0.0733, 0.5489], ["O", 0.5599, 0.9792, 0.2626], ["O", 0.3307, 0.9356, 0.3331], ["Ga", 0.9104, 0.6151, 0.3191], ["O", 0.4973, 0.9126, 0.774], ["O", 0.5312, 0.2068, 0.4074], ["Ga", 0.0785, 0.5814, 0.689], ["O", 0.7777, 0.1154, 0.8244], ["Ga", 0.818, 0.2618, 0.7865], ["O", 0.7709, 0.1407, 0.4448], ["O", 0.5882, 0.6955, 0.3851], ["O", 0.8285, 0.0388, 0.5453], ["O", 0.4609, 0.0469, 0.6823], ["O", 0.1298, 0.3542, 0.8109], ["Ga", 0.1791, 0.7437, 0.4805], ["O", 0.1981, 0.0124, 0.657], ["Ga", 0.5936, 0.4018, 0.2763], ["O", 0.3858, 0.5556, 0.4676], ["O", 0.4216, 0.704, 0.3166], ["Ga", 0.2569, 0.4283, 0.4297], ["Ga", 0.1448, 0.9205, 0.7168], ["Ga", 0.8239, 0.566, 0.4471], ["O", 0.9838, 0.102, 0.329], ["Si", 0.5691, 0.6856, 0.3261], ["O", 0.1747, 0.7742, 0.6956], ["Ga", 0.6828, 0.1761, 0.3875], ["Ga", 0.9305, 0.1584, 0.3948], ["Ga", 0.7419, 0.3386, 0.6847], ["O", 0.1731, 0.5498, 0.7416], ["O", 0.9273, 0.7427, 0.4725], ["O", 0.035, 0.3246, 0.5122], ["O", 0.8289, 0.3659, 0.5463], ["Ga", 0.1324, 0.2116, 0.8467], ["O", 0.3376, 0.219, 0.478], ["Ga", 0.2198, 0.555, 0.3252], ["O", 0.044, 0.0242, 0.4888], ["O", 0.9895, 0.8118, 0.3338], ["Ga", 0.3784, 0.9545, 0.5489], ["O", 0.5362, 0.3427, 0.2147], ["O", 0.0829, 0.7303, 0.7934], ["Ga", 0.0161, 0.1563, 0.5313], ["O", 0.0722, 0.5923, 0.3235], ["O", 0.2143, 0.3976, 0.3027], ["Ga", 0.2706, 0.0527, 0.8256], ["O", 0.9783, 0.083, 0.6622], ["O", 0.6104, 0.1933, 0.3223], ["Ga", 0.4873, 0.0763, 0.7558], ["O", 0.3108, 0.2362, 0.8388], ["O", 0.8605, 0.7879, 0.8799], ["O", 0.0713, 0.0241, 0.8249], ["O", 0.7184, 0.8213, 0.8064], ["O", 0.5987, 0.7127, 0.5534], ["Ga", 0.9905, 0.4794, 0.3896], ["Ga", 0.6828, 0.9588, 0.7874], ["Ga", 0.8833, 0.9051, 0.3359], ["O", 0.338, 0.5864, 0.562], ["O", 0.4183, 0.2611, 0.3073], ["Ga", 0.4185, 0.1618, 0.6441], ["O", 0.8099, 0.2422, 0.6442], ["Ga", 0.4866, 0.3375, 0.8104], ["Ga", 0.4745, 0.8977, 0.32], ["O", 0.5662, 0.5166, 0.8395], ["O", 0.1035, 0.237, 0.4273], ["O", 0.8473, 0.9584, 0.3983], ["O", 0.3779, 0.1078, 0.5766], ["O", 0.7702, 0.005, 0.7244], ["Ga", 0.3476, 0.8641, 0.6639], ["O", 0.4843, 0.4019, 0.5579], ["Si", 0.1718, 0.7434, 0.8436], ["Ga", 0.7016, 0.2369, 0.5874], ["Ga", 0.9149, 0.5823, 0.7741], ["O", 0.9154, 0.3062, 0.9051], ["O", 0.3497, 0.28, 0.6555], ["O", 0.9289, 0.849, 0.563], ["O", 0.2897, 0.0182, 0.7592], ["O", 0.6466, 0.4806, 0.4649], ["Ga", 0.1792, 0.1217, 0.4388], ["O", 0.6943, 0.7171, 0.7144], ["Ga", 0.4, 0.4242, 0.7047], ["Ga", 0.9185, 0.4627, 0.8841], ["O", 0.0941, 0.5894, 0.5268], ["O", 0.2505, 0.9032, 0.8616], ["H", 0.6139, 0.3987, 0.193], ["H", 0.6238, 0.9476, 0.2528], ["H", 0.0376, 0.1693, 0.3035], ["H", 0.6222, 0.1419, 0.2946], ["H", 0.0397, 0.2627, 0.9126], ["H", 0.2562, 0.5963, 0.8354], ["H", 0.936, 0.809, 0.9028], ["H", 0.8502, 0.2254, 0.8855]]}, "structure_after_r2scan": {"lattice_angstrom": [[11.0, 0.0, 0.0], [-5.5, 9.526, 0.0], [0.0, 0.0, 27.035]], "sites_fractional": [["Mo", 0.0825, 0.6561, 0.0606], ["S", 0.7489, 0.322, 0.0032], ["S", 0.7489, 0.3226, 0.1181], ["Mo", 0.2488, 0.989, 0.0601], ["S", 0.9162, 0.6566, 0.0028], ["S", 0.9156, 0.6559, 0.1183], ["Mo", 0.0824, 0.1559, 0.0606], ["S", 0.7489, 0.8229, 0.0029], ["S", 0.7487, 0.8221, 0.1185], ["Mo", 0.2491, 0.4888, 0.0607], ["S", 0.915, 0.1551, 0.0036], ["S", 0.9159, 0.1556, 0.1187], ["Mo", 0.4155, 0.8224, 0.0606], ["S", 0.0821, 0.4889, 0.0032], ["S", 0.0826, 0.4894, 0.1185], ["Mo", 0.4154, 0.3223, 0.0603], ["S", 0.0818, 0.9893, 0.0025], ["S", 0.0828, 0.9892, 0.1182], ["Mo", 0.5822, 0.6558, 0.0605], ["S", 0.2487, 0.3224, 0.0027], ["S", 0.2494, 0.3223, 0.1184], ["Mo", 0.7487, 0.9891, 0.061], ["S", 0.4153, 0.6556, 0.0028], ["S", 0.4158, 0.6558, 0.1184], ["Mo", 0.5816, 0.1556, 0.0607], ["S", 0.2491, 0.822, 0.0026], ["S", 0.249, 0.8229, 0.1182], ["Mo", 0.749, 0.4895, 0.0603], ["S", 0.4156, 0.1557, 0.0024], ["S", 0.4144, 0.1551, 0.118], ["Mo", 0.9157, 0.8227, 0.0607], ["S", 0.5825, 0.4894, 0.0024], ["S", 0.582, 0.4892, 0.118], ["Mo", 0.9156, 0.3222, 0.0609], ["S", 0.5825, 0.9893, 0.0029], ["S", 0.5817, 0.9891, 0.1186], ["Ga", 0.475, 0.7125, 0.5052], ["O", 0.7778, 0.4764, 0.9028], ["Ga", 0.9203, 0.8586, 0.8084], ["O", 0.9049, 0.5155, 0.7094], ["O", 0.7952, 0.5214, 0.2756], ["Ga", 0.6775, 0.8924, 0.4101], ["O", 0.3272, 0.8258, 0.5991], ["O", 0.8173, 0.6481, 0.7973], ["Ga", 0.6322, 0.6265, 0.7749], ["Ga", 0.5146, 0.3504, 0.4385], ["Ga", 0.4878, 0.5478, 0.5819], ["Ga", 0.7127, 0.0535, 0.5017], ["Ga", 0.7835, 0.8621, 0.5718], ["O", 0.6317, 0.305, 0.6342], ["O", 0.4797, 0.5558, 0.6499], ["O", 0.5519, 0.5511, 0.3062], ["O", 0.4531, 0.5965, 0.7562], ["Si", 0.1412, 0.3842, 0.7533], ["Ga", 0.7507, 0.5953, 0.868], ["O", 0.6282, 0.8748, 0.475], ["Ga", 0.3549, 0.2425, 0.5466], ["O", 0.0936, 0.6315, 0.8854], ["O", 0.54, 0.418, 0.747], ["O", 0.393, 0.3716, 0.3936], ["O", 0.1101, 0.5186, 0.6316], ["Ga", 0.5798, 0.7337, 0.6736], ["O", 0.9479, 0.4718, 0.459], ["O", 0.7384, 0.8631, 0.6369], ["O", 0.8764, 0.5453, 0.3816], ["O", 0.4354, 0.7657, 0.6895], ["O", 0.98, 0.8746, 0.735], ["O", 0.184, 0.8912, 0.5167], ["O", 0.6942, 0.2283, 0.741], ["O", 0.9011, 0.4351, 0.8142], ["O", 0.1779, 0.1968, 0.5742], ["Ga", 0.1743, 0.1573, 0.6443], ["O", 0.6194, 0.9944, 0.3703], ["O", 0.1553, 0.7317, 0.4167], ["Si", 0.9828, 0.4306, 0.5137], ["O", 0.9095, 0.3025, 0.3706], ["Ga", 0.1734, 0.857, 0.3692], ["Ga", 0.3826, 0.7153, 0.7585], ["Ga", 0.3901, 0.3941, 0.3237], ["Si", 0.0264, 0.8742, 0.512], ["O", 0.2006, 0.5181, 0.3909], ["O", 0.5061, 0.1781, 0.8141], ["Ga", 0.4167, 0.1319, 0.3549], ["O", 0.066, 0.1691, 0.9065], ["O", 0.2213, 0.3341, 0.7161], ["O", 0.3798, 0.827, 0.5016], ["O", 0.3026, 0.6957, 0.8256], ["O", 0.9726, 0.2964, 0.7363], ["O", 0.2358, 0.0449, 0.3898], ["Ga", 0.8899, 0.1608, 0.6859], ["Ga", 0.8563, 0.8951, 0.6948], ["O", 0.737, 0.8282, 0.3032], ["Ga", 0.2266, 0.6297, 0.5851], ["O", 0.6064, 0.0797, 0.5497], ["O", 0.5709, 0.0039, 0.2615], ["O", 0.3494, 0.944, 0.3357], ["Ga", 0.9277, 0.6199, 0.3182], ["O", 0.509, 0.9137, 0.7737], ["O", 0.5508, 0.2166, 0.4051], ["Ga", 0.0927, 0.5835, 0.6892], ["O", 0.7901, 0.112, 0.8236], ["Ga", 0.8333, 0.2625, 0.7882], ["O", 0.7839, 0.15, 0.4446], ["O", 0.6032, 0.716, 0.3857], ["O", 0.8438, 0.045, 0.5449], ["O", 0.477, 0.0513, 0.6824], ["O", 0.1453, 0.3552, 0.811], ["Ga", 0.1934, 0.7486, 0.4819], ["O", 0.2133, 0.0158, 0.6574], ["Ga", 0.632, 0.3563, 0.2785], ["O", 0.4067, 0.5559, 0.4685], ["O", 0.4432, 0.7208, 0.3145], ["Ga", 0.2843, 0.4384, 0.4264], ["Ga", 0.1572, 0.9213, 0.717], ["Ga", 0.8438, 0.5733, 0.447], ["O", 0.0174, 0.1142, 0.3286], ["Si", 0.5907, 0.7021, 0.3264], ["O", 0.1884, 0.7762, 0.6954], ["Ga", 0.7088, 0.1943, 0.3865], ["Ga", 0.9611, 0.1748, 0.3914], ["Ga", 0.756, 0.3405, 0.686], ["O", 0.1852, 0.5503, 0.7419], ["O", 0.946, 0.7506, 0.4721], ["O", 0.0507, 0.3303, 0.5135], ["O", 0.8444, 0.3714, 0.5468], ["Ga", 0.1355, 0.2045, 0.8459], ["O", 0.3563, 0.2248, 0.478], ["Ga", 0.2442, 0.5666, 0.3235], ["O", 0.0594, 0.0312, 0.4891], ["O", 0.0062, 0.8168, 0.3342], ["Ga", 0.3963, 0.9605, 0.549], ["O", 0.5723, 0.2956, 0.2173], ["O", 0.0952, 0.7339, 0.7935], ["Ga", 0.032, 0.1624, 0.532], ["O", 0.1, 0.6118, 0.3242], ["O", 0.2427, 0.4098, 0.303], ["Ga", 0.2827, 0.0546, 0.8254], ["O", 0.9917, 0.0841, 0.6615], ["O", 0.657, 0.2215, 0.3179], ["Ga", 0.501, 0.0797, 0.7566], ["O", 0.3184, 0.2364, 0.8404], ["O", 0.8883, 0.783, 0.8764], ["O", 0.0846, 0.0242, 0.8188], ["O", 0.7308, 0.8205, 0.8049], ["O", 0.6179, 0.7176, 0.5503], ["Ga", 0.0213, 0.4999, 0.3911], ["Ga", 0.6942, 0.9575, 0.7863], ["Ga", 0.9062, 0.9173, 0.3354], ["O", 0.358, 0.5974, 0.5607], ["O", 0.4423, 0.2642, 0.3086], ["Ga", 0.4329, 0.1647, 0.6443], ["O", 0.8254, 0.2457, 0.6449], ["Ga", 0.4936, 0.3396, 0.8116], ["Ga", 0.494, 0.9109, 0.3179], ["O", 0.577, 0.5205, 0.839], ["O", 0.1273, 0.2486, 0.4273], ["O", 0.8706, 0.9758, 0.3973], ["O", 0.3935, 0.1126, 0.5766], ["O", 0.7806, 0.0025, 0.723], ["Ga", 0.3622, 0.8688, 0.6644], ["O", 0.5022, 0.4079, 0.5576], ["Si", 0.1824, 0.7459, 0.8443], ["Ga", 0.7184, 0.2423, 0.5885], ["Ga", 0.9288, 0.5823, 0.775], ["O", 0.9229, 0.3066, 0.9066], ["O", 0.3649, 0.2835, 0.6551], ["O", 0.9447, 0.8562, 0.563], ["O", 0.3034, 0.019, 0.7588], ["O", 0.6673, 0.4844, 0.4654], ["Ga", 0.1957, 0.1285, 0.4401], ["O", 0.7057, 0.7153, 0.7128], ["Ga", 0.4135, 0.4283, 0.7038], ["Ga", 0.9295, 0.4643, 0.8856], ["O", 0.1099, 0.5957, 0.5284], ["O", 0.2654, 0.9064, 0.861], ["H", 0.6439, 0.3564, 0.1942], ["H", 0.5982, 0.9586, 0.237], ["H", 0.0639, 0.1766, 0.3011], ["H", 0.6599, 0.1565, 0.2932], ["H", 0.0166, 0.2212, 0.9122], ["H", 0.2693, 0.5995, 0.836], ["H", 0.9188, 0.8376, 0.9067], ["H", 0.8335, 0.2253, 0.898]]}, "definitions": "The barrier for holes is the channel's valence edge less the insulator's, and that for electrons is the insulator's conduction edge less the channel's. By our own rule, the glass's valence edge passes over one filled level for every 20 anions, which in oxides usually puts it 0.2 to 0.7 eV under the highest, and with nitrogen can put it further. Its conduction edge passes over up to as many empty levels that are spread over fewer than ten atoms.", "run_times": ["r²SCAN and HSE06 on the channel in our DFT code, 2 runs (3 to 12 atoms): 8 to 30 s each on 16 vCPUs (AMD EPYC, Intel Xeon).", "melt, quench and vibrations of the glass with PET-MAD, 6 runs (125 atoms): 2,671 to 3,158 s each on 4 vCPUs (AMD EPYC).", "r²SCAN relaxation of the glass in our DFT code, 6 runs (125 atoms): 157 to 601 s each on 16 vCPUs (AMD EPYC, Intel Xeon).", "levels of the glass in our DFT code, once with HSE06 and twice with dielectric-dependent PBE0, 6 runs (125 atoms): 372 to 672 s each on 16 vCPUs (AMD EPYC).", "melt and quench of the film with PET-MAD, 16 runs (147 atoms): 2,360 to 4,564 s each on 4 vCPUs (AMD EPYC).", "relaxation of the sheet on the film with PET-MAD and D3, 16 runs (183 atoms): 611 to 953 s each on 4 vCPUs (AMD EPYC).", "r²SCAN+rVV10 relaxation of the stack in our DFT code, 16 runs (183 atoms): 59 to 314 s each on 16 vCPUs (AMD EPYC)."]}